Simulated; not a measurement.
{"formula": "Mg4Ag", "space_group": "R-3m", "property": "electric field gradients and quadrupole couplings", "method": {"name": "r²SCAN", "program": "dft", "known_error": "In our tests on 74 crystals, 83 quadrupole couplings of various elements lay typically 10% from the measured ones, and within 25% four times in five, though small ones can be far off."}, "notes": ["The gradients are for atoms at rest. Vzz is the tensor's principal value of largest size. A coupling is the size of eQVzz/h, for the isotope's tabulated quadrupole moment Q (Stone, IAEA, INDC(NDS)-0833, 2021). A site's number counts its element's sites in the structure's order.", "The remaining notes are on the crystal's structure and ground state.", "Another structure of this formula, one from Alexandria in space group I4/m, lies 60 meV per atom below the crystal."], "caution": "Some of these results are doubtful; see the notes after them.", "structure": {"cell": {"a": 3.133, "c": 37.052}, "sites": [["Mg", "6c", 0, 0, 0.2019], ["Mg", "6c", 0, 0, 0.3941], ["Ag", "3a", 0, 0, 0]], "relaxed_in": "r²SCAN", "starting_structure": "a calculated one from the Alexandria database"}, "values": {"sites": {"Mg1": {"Vzz_1e21_V_per_m2": 0.0}, "Mg2": {"Vzz_1e21_V_per_m2": -0.11, "asymmetry": 0.0, "Vzz_axis": "along c", "isotope": "25Mg", "quadrupole_coupling_size_MHz": 0.533, "highest_NQR_line_MHz": 0.16}, "Ag": {"Vzz_1e21_V_per_m2": 0.93, "asymmetry": 0.0}}}, "ground_state": {"method": "r²SCAN", "program": "dft", "energy_above_hull_meV_per_atom": 96, "magnetic_order": "none"}, "notes_on_the_results": {"notes": ["At Mg2, a coarser mesh of k-points changes the gradient by 9%.", "At Mg1, Vzz is under 0.005 in size, and is counted as zero.", "At Ag, a coarser mesh of k-points may change the gradient by up to a quarter, or by 0.04 × 10²¹ V/m² where it is small."]}, "run_times": {"this_property": ["r²SCAN single point with electric field gradients (5 atoms, 5,292 k-points): 10 s on 16 vCPUs (Intel Xeon).", "r²SCAN single point with electric field gradients (5 atoms, 2,000 k-points): 15 s on 4 vCPUs (Intel Xeon).", "Together these used 3.7 vCPU-minutes."]}}